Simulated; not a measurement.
{"property": "core-level binding energies and their shifts (XPS)", "surface": "Ge(100)-(2×1), with one OH and one H on each dimer, and every OH on the same side of the row", "species": "What this step leaves on the surface.", "step": "First ligand exchange, on Ge(100)-(2×1), with one OH and one H on each dimer, and every OH on the same side of the row: AlMe₃ monomer binds at O–H and loses Me as CH₄", "equation": "O–H* + AlMe₃ → O–AlMe₂* + CH₄", "notation": "A star marks what is bound to the surface. Me is methyl. AlMe₃ arrives as a monomer. Such compounds can form dimers or chains, and the energies leave out what it takes to part those.", "molecules": ["AlMe₃, trimethylaluminium (TMA)", "CH₄, methane"], "structure_from": "r²SCAN+rVV10 in our DFT code relaxed it, after a search with a learned potential. In that functional the step's energy is -2.60 eV, where a negative one is downhill. That doesn't show that the step occurs, and the product may have lower forms.", "series": ["Core levels after a step on several surfaces: AlMe₃ monomer binds at X–H and loses Me as CH₄, changing the surface", "Core levels after a step on Ge(100)-(2×1), with one OH and one H on each dimer, and every OH on the same side of the row: MMe₃ binds at O–H and loses Me as CH₄, changing the central atom M", "Core levels after a step on Ge(100)-(2×1), with one OH and one H on each dimer, and every OH on the same side of the row: AlL₃ binds at O–H and loses L as HL, changing the ligand L", "Core levels after a step on Ge(100)-(2×1), with one OH and one H on each dimer, and every OH on the same side of the row: a precursor of Al binds at O–H and loses Me as CH₄, changing the rest of the precursor"], "slab": "The slab was cut from the bulk crystal, with 7 atomic layers and an H-capped back. The lowest 2 layers and their H are held. The best arrangements from annealing with the learned potential PET-MAD-S were at most 0.01 eV lower in DFT. Here its cell has 56 Ge, 4 O, 29 H, Al and 2 C in all, on 1.28 nm², which makes 0.78 of the added species per nm².", "definition": "A binding energy is the energy that takes one electron out of that atom's core shell, with the other electrons relaxed and the nuclei held, as in the main line of an X-ray photoelectron spectrum (XPS). It counts from the clean face's vacuum level, with the substrate's own lines held where they are on the clean face, as spectra are aligned in practice. A measured spectrum counts from the sample's Fermi level, and so lies several eV lower, so it's the distances between the lines here, the substrate's included, that compare with one. A shift is this line less the other, so that a positive one is a higher binding energy. Its initial-state part is the change in the depth of the shell's Kohn–Sham level without a hole, and its final-state part is the rest, which is negative where the hole is better screened. Satellites, multiplets and vibrations are left out.", "method": "Plane-wave PAW DFT in VASP 6.6.1, in r²SCAN, HSE06 and PBEsol, all on that one structure, with a cutoff of 450 eV, real-space projectors, Gaussian smearing of 0.05 eV, a shifted 2×2 mesh, and the Coulomb kernel cut off across the vacuum. The PAW files are Ge_d, O, H, Al_GW and C. Each energy is the difference of two self-consistent total energies, with and without the hole (ΔSCF). The hole is spherical and has no spin, and the rest of the core is frozen. The runs have no spin. The electron leaves the slab. Our own classical correction turns the thin slab, with a hole in every cell, into a thick solid with one hole. It treats the hole as a charge in a layered dielectric (after Komsa and Pasquarello, Phys. Rev. Lett. 110, 095505, 2013), whose permittivity is the slab's own answer to a field in r²SCAN. With a hole the bands' fillings are held, with few or no empty bands, so VASP's warnings of too few bands and of their order are expected. The energy is minimised until a step gains under 3 meV, or for at most 16 steps (twice, if those still gain over 30), in PBEsol from the ground state's orbitals, and then in each other functional from the last one's. That aims at the state which grows out of the ground state, though where the hole pulls an empty level down, electrons can drift into it. Ge's 3d shell is in the valence, so a hole in its 3p shell stands in for one in 3d. HSE06 took one point of that mesh, plus r²SCAN's change from there to the whole mesh. Charges are Bader's, from critic2, and count the hole's own. They're only a rough guide to a shift, since a hole makes its atom's basin swell, and the border between two atoms of one element moves easily. So a species' gain of Bader electrons overstates what the hole draws from the slab, most of all where its atom is bonded to the surface. A bond here is a distance within about 0.4 Å of the sum of two covalent radii. For H that is 0.3 Å, so a line's fragment may be named without an H that bridges to the surface.", "scale": "The calculation gives only differences, so each functional is made to match one measured line of each element, which no shift depends on: Al 2p3/2 at 72.7 eV from the Fermi level in aluminium (as given by Preobrajenski et al., 2021), with HSE06 made to match r²SCAN on AlCl3 gas instead; C 1s at 290.84 eV in CH4 gas (as given by Wang and Chong, 2025); O 1s at 539.9 eV in H2O gas (as given by Ozaki et al., 2016); Ge 3d5/2 at 36.85 eV in GeH4 gas (our estimate from the unresolved doublet's 36.9 eV in Perry and Jolly, 1973, on a later calibration). ", "known_errors": "Our lab check was on bare and ended faces of Si, Ge, diamond and SiC, small organic molecules on Si and Ge, and bare III–V faces. r²SCAN missed 31 measured shifts between two lines of one element in one sample by 0.12 eV on average, or 25% of their mean size (HSE06 by 0.12 eV and PBEsol by 0.14 eV), and by 0.6 at most, and had the right sign in 24 of the 25 of 0.2 eV or more. It missed 6 distances between lines of unlike elements by 0.17 eV on average, or 0.06% (HSE06 by 0.16 eV and PBEsol by 0.24 eV), and by 0.3 at most. In a change of those from one species or surface to another it missed by 0.23 eV, or 25% of the changes' mean size. That met our own marks. It had no case like this one, with such a species on this sort of substrate, so these values' errors may be larger. The scale of Al is set in a metallic crystal, and carries over to other materials less well. On such scales r²SCAN's binding energies of gases were off from measurements by -0.1 to +0.1 eV for Sn, -1.2 to -0.3 eV for Ti, -1.1 to -0.3 eV for Cr, +0.3 to +0.4 eV for Fe and +0.2 to +0.9 eV for Co (at most 0.3%), and no other element was tested. A distance between such a line and another element's has that error too, and shifts between like compounds should be surer. On the molecules by which we chose the PAW files, r²SCAN's shifts differed on average from those of all-electron PySCF, whose whole core relaxes, by 0.15 eV for Al (6%; 6 molecules; 0.09 eV in the final-state part alone), 0.05 eV for C (1%; 10 molecules; 0.03 eV in the final-state part alone), 0.03 eV for O (2%; 8 molecules; 0.05 eV in the final-state part alone) and 0.04 eV for Ge (1%; 5 molecules; 0.10 eV in the final-state part alone). In tests on a few insulators and semiconductors, a line moved by 0.03 eV on average and 0.16 at most with the holes twice as far apart, at the same coverage (21 holes, in PBEsol); by 0.03 eV on average and 0.10 at most with a thicker slab (9 holes, in PBEsol); by 0.01 eV on average and 0.08 at most with a finer k-mesh (15 holes, in PBEsol); by 0.03 eV on average and 0.13 at most with a cutoff of 600 eV and exact projectors (9 holes, in r²SCAN). No shift of a surface species from a free molecule was checked against measurements, and such a one also has the error of the face's vacuum level. The lines are for this coverage, and include the field of the species in the other cells. In three PBEsol tests outside metals, a quarter of the coverage moved a line by 0.14 to 0.37 eV, or 14 to 27% of the species' change to the vacuum level. A line also depends on its structure: bonds 0.02 Å shorter moved one molecule's Hf 4f by 0.22 eV.", "substrate": {"about": "Its own lines are of a hole on one atom near the clean slab's middle, which is only 6 Å under its outermost atoms, moved by their initial-state shifts to the mean of that element's atoms there.", "binding_energy_eV": {"Ge 3d5/2": {"r²SCAN": 33.84, "HSE06": 33.95, "PBEsol": 33.87}}, "standard_deviation_of_those_atoms'_levels_in_r²SCAN_eV": {"Ge": 0.11}, "electronic_permittivity_in_the_slab's_middle_in_r²SCAN": 14.9, "change_of_the_vacuum_level_from_the_clean_face's_in_r²SCAN_eV": 0.34}, "lines": [{"line": "Al 2p3/2", "atom": "Al1", "which_is": "Al in C2H6Al, bonded to 2 C, and to 2 O of the surface", "atoms_like_it_with_itself": 1, "bond_lengths_ang": {"C": [1.96, 1.96], "surface O": [1.76, 1.97]}, "height_over_the_clean_face's_outermost_heavy_atom_ang": 1.0, "binding_energy_eV": {"r²SCAN": 77.33, "HSE06": 77.26, "PBEsol": 77.24}, "shifts": [{"from": "free AlMe3's Al bonded to 3 C", "eV": {"r²SCAN": -2.01, "HSE06": -2.04, "PBEsol": -2.08}, "initial-state_part_in_r²SCAN_eV": -0.41, "final-state_part_in_r²SCAN_eV": -1.6}], "in_r²SCAN": {"bader_charge_without_and_with_the_hole_e": [2.37, 2.58], "species'_gain_of_bader_electrons_with_the_hole": 0.27, "correction_for_the_hole's_images_already_included_eV": 2.85}}, {"line": "C 1s", "atom": "C2", "which_is": "C in C2H6Al, bonded to 3 H and Al", "atoms_like_it_with_itself": 2, "bond_lengths_ang": {"H": [1.09, 1.1, 1.1], "Al": [1.96]}, "height_over_the_clean_face's_outermost_heavy_atom_ang": 2.6, "binding_energy_eV": {"r²SCAN": 287.73, "HSE06": 287.76, "PBEsol": 287.84}, "shifts": [{"from": "free AlMe3's C bonded to 3 H and Al", "eV": {"r²SCAN": -1.72, "HSE06": -1.72, "PBEsol": -1.7}, "initial-state_part_in_r²SCAN_eV": -0.55, "final-state_part_in_r²SCAN_eV": -1.17}], "in_r²SCAN": {"bader_charge_without_and_with_the_hole_e": [-0.61, -1.31], "species'_gain_of_bader_electrons_with_the_hole": 0.1, "correction_for_the_hole's_images_already_included_eV": 3.19}}, {"line": "O 1s", "atom": "O3", "which_is": "surface O bonded to H and Ge, and to Al of the species", "atoms_like_it_with_itself": 1, "bond_lengths_ang": {"H": [0.97], "Ge": [1.89], "species Al": [1.97]}, "height_over_the_clean_face's_outermost_heavy_atom_ang": 0.0, "binding_energy_eV": {"r²SCAN": 537.26, "HSE06": 537.23, "PBEsol": 537.2}, "in_r²SCAN": {"bader_charge_without_and_with_the_hole_e": [-1.37, -0.86], "correction_for_the_hole's_images_already_included_eV": 2.55}}, {"line": "O 1s", "atom": "O4", "which_is": "surface O bonded to Ge, and to Al of the species", "atoms_like_it_with_itself": 1, "bond_lengths_ang": {"Ge": [1.74], "species Al": [1.76]}, "height_over_the_clean_face's_outermost_heavy_atom_ang": 0.0, "binding_energy_eV": {"r²SCAN": 534.31, "HSE06": 534.24, "PBEsol": 534.4}, "in_r²SCAN": {"bader_charge_without_and_with_the_hole_e": [-1.41, -0.83], "correction_for_the_hole's_images_already_included_eV": 2.53}}], "agreement_of_the_functionals": {"shifts_whose_sign_they_agree_on": 2, "shifts_whose_sign_they_disagree_on": 0, "their_mean_span": "0.04 eV, or 2% of the shifts' mean size"}, "clean_face's_top_atoms'_binding_energies_in_r²SCAN_eV": ["O bonded to H and Ge, 0.0 Å deep: 536.06"], "structure": {"about": "In Å, with z along the outward normal. The atoms with lines are numbered, and the rest of the species and the slab's nearest atoms follow.", "cell_ang": [[11.313, 0.0, 0.0], [0.0, 11.313, 0.0], [0.0, 0.0, 25.0]], "atoms": ["Al1 0.00 0.00 0.00", "C2 0.51 -0.92 1.66", "O3 -0.77 -1.54 -0.95", "O4 1.39 0.59 -0.91", "C -1.48 1.28 -0.03", "H -1.76 1.54 -1.06", "H -1.24 2.22 0.47", "H -2.39 0.88 0.45", "H 1.29 -1.67 1.49", "H 0.91 -0.22 2.39", "H -0.33 -1.43 2.15", "H -0.98 -2.22 -0.30", "Ge 2.00 0.49 -2.53", "Ge -0.68 -2.22 -2.71", "H 9.85 4.13 -1.13", "H 6.98 1.28 -1.13", "Ge 8.51 2.60 -3.83", "Ge 6.64 1.64 -2.58", "Ge 9.47 4.47 -2.57", "Ge 0.21 -0.35 -3.98", "Ge 3.84 -1.22 -2.58", "Ge 1.03 -4.04 -2.62", "H 1.36 -4.34 -1.15"]}, "run_times": ["the ground state of a slab in VASP, in PBEsol and then r²SCAN, with its answer to a field (92 atoms): 1,192 s on 16 vCPUs (AMD EPYC).", "the ground state of a slab in VASP, in PBEsol and then r²SCAN and then HSE06 (92 atoms): 2,214 s on 16 vCPUs (Intel Xeon).", "a core hole of a slab in VASP, in PBEsol and then r²SCAN, 4 runs (92 atoms): 640 to 750 s each on 16 vCPUs (AMD EPYC, Intel Xeon).", "a core hole of a slab in VASP, in PBEsol and then r²SCAN and then HSE06, 4 runs (92 atoms): 1,698 to 2,541 s each on 16 vCPUs (AMD EPYC, Intel Xeon)."]}